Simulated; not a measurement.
{"series": "Responses to fields and strains: Fluorite oxides with 3 Sr on cation sites and 3 anion vacancies, in a cell of 32 formula units, stress-free", "what_changes": "the host", "about": "These values are gathered from the members' own records, and the series may have further members that aren't given here. A pair of members is compared in the methods that have both. The methods disagree on it if two put it in opposite orders, each by more than any stated margin, and it's otherwise too close to tell if one is within that margin. Signs are counted likewise. A percentage is null where the mean size is within the margin. Agreement between methods doesn't show that they're right.", "quantities": [{"quantity": "the polar phase's mean static permittivity", "methods_and_checks": ["DFT, for one domain at 0 K, from structures that the learned potential PET-MAD proposed. Each functional has its own relaxations. Against measurements, the static permittivity of stress-free cells in r²SCAN+rVV10 had errors of −31 to +145% (8 values) in HfO2 and its alloys and −11 to +27% (6 values) in ZrO2 and its alloys."], "members": [{"member": "Hf0.5Zr0.5O2", "r²SCAN+rVV10": 24.5, "r²SCAN": 25.1, "PBEsol": 25.5, "LDA": 25.1, "HSE06": 24.3}, {"member": "HfO2", "note": "In every method the polar cell lies 27 to 31% of the way from the pure phase to the tetragonal phase, so its piezoelectric constants can be far from an undistorted one's.", "r²SCAN+rVV10": 26.3, "r²SCAN": 26.6, "HSE06": 35.1}, {"member": "ZrO2", "note": "In HSE06 the polar cell lies 25% of the way from the pure phase to the tetragonal phase, so its piezoelectric constants can be far from an undistorted one's.", "r²SCAN+rVV10": 27.9, "r²SCAN": 28.0, "PBEsol": 29.1, "HSE06": 26.8}], "agreement": {"margin": 0.3, "all methods": {"on_each_member's_sign": {"agree": 3, "disagree": 0}, "on_each_pair's_order": {"agree": 2, "disagree": 1}}, "r²SCAN against r²SCAN+rVV10": {"on_each_member's_sign": {"agree": 3, "disagree": 0}, "on_each_pair's_order": {"agree": 3, "disagree": 0}, "mean_difference": 0.333, "mean_absolute_difference_as_percent_of_the_mean_size": 1.3, "mean_absolute_difference_in_changes_between_members_as_percent_of_their_mean_size": 14.7}, "HSE06 against r²SCAN+rVV10": {"on_each_member's_sign": {"agree": 3, "disagree": 0}, "on_each_pair's_order": {"agree": 2, "disagree": 1}, "mean_difference": 2.5, "mean_absolute_difference_as_percent_of_the_mean_size": 12.8, "mean_absolute_difference_in_changes_between_members_as_percent_of_their_mean_size": 291.2}, "PBEsol against r²SCAN+rVV10": {"on_each_member's_sign": {"agree": 2, "disagree": 0}, "on_each_pair's_order": {"agree": 1, "disagree": 0}, "mean_difference": 1.1, "mean_absolute_difference_as_percent_of_the_mean_size": 4.2, "mean_absolute_difference_in_changes_between_members_as_percent_of_their_mean_size": 5.9}}}, {"quantity": "the polar phase's e33, in C/m²", "methods_and_checks": ["DFT, for one domain at 0 K, from structures that the learned potential PET-MAD proposed. Each functional has its own relaxations. Signs are for an axis along the polarisation, as counted from the fluorite structure. This quantity wasn't checked against measurements in HfO2 or ZrO2."], "members": [{"member": "Hf0.5Zr0.5O2", "r²SCAN": -1.16, "PBEsol": -1.13, "LDA": -1.21, "HSE06": -1.1}, {"member": "HfO2", "note": "In every method the polar cell lies 27 to 31% of the way from the pure phase to the tetragonal phase, so its piezoelectric constants can be far from an undistorted one's.", "r²SCAN": -0.62, "HSE06": -1.77}, {"member": "ZrO2", "note": "In HSE06 the polar cell lies 25% of the way from the pure phase to the tetragonal phase, so its piezoelectric constants can be far from an undistorted one's.", "r²SCAN": -1.09, "PBEsol": -1.11, "HSE06": -0.99}]}, {"quantity": "the polar phase's d33 with its plane clamped, in pm/V", "methods_and_checks": ["DFT, for one domain at 0 K, from structures that the learned potential PET-MAD proposed. Each functional has its own relaxations. Signs are for an axis along the polarisation, as counted from the fluorite structure. This quantity wasn't checked against measurements in HfO2 or ZrO2."], "members": [{"member": "Hf0.5Zr0.5O2", "r²SCAN": -3.63, "PBEsol": -3.63, "LDA": -3.65, "HSE06": -3.44}, {"member": "HfO2", "note": "In every method the polar cell lies 27 to 31% of the way from the pure phase to the tetragonal phase, so its piezoelectric constants can be far from an undistorted one's. The polar phase's softest strain has a modulus of 60 GPa in r²SCAN+rVV10, 52 GPa in r²SCAN and 2 GPa in HSE06, so the constants d that involve it are uncertain.", "r²SCAN": -2.12, "HSE06": -60.09}, {"member": "ZrO2", "note": "In HSE06 the polar cell lies 25% of the way from the pure phase to the tetragonal phase, so its piezoelectric constants can be far from an undistorted one's.", "r²SCAN": -3.68, "PBEsol": -3.77, "HSE06": -3.3}]}, {"quantity": "the tetragonal phase's mean static permittivity", "methods_and_checks": ["DFT, for one domain at 0 K, from structures that the learned potential PET-MAD proposed. Each functional has its own relaxations. Against measurements, the static permittivity of stress-free cells in r²SCAN+rVV10 had errors of −31 to +145% (8 values) in HfO2 and its alloys and −11 to +27% (6 values) in ZrO2 and its alloys."], "members": [{"member": "Hf0.5Zr0.5O2", "note": "In r²SCAN+rVV10 it's nearer to the cubic phase than to the tetragonal one. In every method the tetragonal cell has distorted with the cell's own period, and only 39 to 66% of the Hf and Zr that could have eight bonds keep them. That can halve its permittivity. In r²SCAN+rVV10 the tetragonal cell would deform if it were wholly free, so its permittivity is only that of a held cell. The other methods weren't tested for that.", "PBEsol": 36.5, "LDA": 29.7}, {"member": "HfO2", "note": "In every method the tetragonal cell has distorted with the cell's own period, and only 28 to 33% of the Hf and Zr that could have eight bonds keep them. That can halve its permittivity.", "r²SCAN+rVV10": 26.4, "r²SCAN": 29.0, "PBEsol": 28.0, "LDA": 25.8, "HSE06": 27.0}, {"member": "ZrO2", "note": "In r²SCAN+rVV10 it's nearer to the cubic phase than to the tetragonal one. In every method the tetragonal cell has distorted with the cell's own period, and only 33 to 39% of the Hf and Zr that could have eight bonds keep them. That can halve its permittivity. In r²SCAN+rVV10 the tetragonal cell would deform if it were wholly free, so its permittivity is only that of a held cell. The other methods weren't tested for that.", "PBEsol": 31.2, "LDA": 29.1, "HSE06": 31.2}]}, {"quantity": "the monoclinic phase's mean static permittivity", "methods_and_checks": ["DFT, for one domain at 0 K, from structures that the learned potential PET-MAD proposed. Each functional has its own relaxations. Against measurements, the static permittivity of stress-free cells in r²SCAN+rVV10 had errors of −31 to +145% (8 values) in HfO2 and its alloys and −11 to +27% (6 values) in ZrO2 and its alloys."], "members": [{"member": "Hf0.5Zr0.5O2", "r²SCAN+rVV10": 19.8, "r²SCAN": 19.6, "PBEsol": 20.0, "LDA": 19.1, "HSE06": 18.9}, {"member": "HfO2", "r²SCAN+rVV10": 17.3, "r²SCAN": 17.7, "PBEsol": 18.1, "LDA": 17.2, "HSE06": 17.1}, {"member": "ZrO2", "r²SCAN+rVV10": 19.8, "r²SCAN": 20.3, "PBEsol": 20.6, "LDA": 19.2, "HSE06": 19.6}], "agreement": {"margin": 0.2, "all methods": {"on_each_member's_sign": {"agree": 3, "disagree": 0}, "on_each_pair's_order": {"agree": 2, "disagree": 0, "too_close_to_tell": 1}}, "r²SCAN against r²SCAN+rVV10": {"on_each_member's_sign": {"agree": 3, "disagree": 0}, "on_each_pair's_order": {"agree": 2, "disagree": 0, "too_close_to_tell": 1}, "mean_difference": 0.233, "mean_absolute_difference_as_percent_of_the_mean_size": 1.9, "mean_absolute_difference_in_changes_between_members_as_percent_of_their_mean_size": 28.0}, "PBEsol against r²SCAN+rVV10": {"on_each_member's_sign": {"agree": 3, "disagree": 0}, "on_each_pair's_order": {"agree": 2, "disagree": 0, "too_close_to_tell": 1}, "mean_difference": 0.6, "mean_absolute_difference_as_percent_of_the_mean_size": 3.2, "mean_absolute_difference_in_changes_between_members_as_percent_of_their_mean_size": 24.0}, "LDA against r²SCAN+rVV10": {"on_each_member's_sign": {"agree": 3, "disagree": 0}, "on_each_pair's_order": {"agree": 2, "disagree": 0, "too_close_to_tell": 1}, "mean_difference": -0.467, "mean_absolute_difference_as_percent_of_the_mean_size": 2.5, "mean_absolute_difference_in_changes_between_members_as_percent_of_their_mean_size": 24.0}, "HSE06 against r²SCAN+rVV10": {"on_each_member's_sign": {"agree": 3, "disagree": 0}, "on_each_pair's_order": {"agree": 2, "disagree": 0, "too_close_to_tell": 1}, "mean_difference": -0.433, "mean_absolute_difference_as_percent_of_the_mean_size": 2.3, "mean_absolute_difference_in_changes_between_members_as_percent_of_their_mean_size": 28.0}}}]}